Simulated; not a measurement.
{"formula": "Bi3In5S12", "space_group": "C2/m", "property": "doping limits", "method": {"name": "r²SCAN supercells of the charged native defects, at one k-point, corrected for their size, and set against HSE06's band edges", "program": "VASP 6.6.1, with our DFT code for the band edges and the permittivity, and pydefect 0.10.1 for the correction", "known_error": "Where two crystals' limits differed by 0.75 eV or more, the one with the lower value had reached the higher measured carrier density in 26 of 26 p-type pairs, mostly against three oxides, and 36 of 47 n-type ones, and in wide gaps the limits can be too hopeful by 0.7 eV or more."}, "notes": ["A limit is the Fermi level at which the first of these native defects costs nothing, and says nothing of whether a dopant dissolves or is shallow.", "The remaining notes are on the crystal's structure and ground state.", "With spin–orbit coupling a gap in r²SCAN is usually too narrow, so it needn't be nearer the real one than the gap without."], "caution": "Some of these results are doubtful; see the notes after them.", "structure": {"cell": {"a": 33.42, "b": 3.893, "c": 14.465, "beta": 90.37}, "sites": [["Bi", "4i", 0.1344, 0, 0.4855], ["Bi", "4i", 0.3228, 0, 0.7698], ["Bi", "4i", 0.447, 0, 0.2903], ["In", "2a", 0, 0, 0], ["In", "2c", 0, 0, 0.5], ["In", "4i", 0.0699, 0, 0.22], ["In", "4i", 0.2179, 0, 0.9161], ["In", "4i", 0.3264, 0, 0.2799], ["In", "4i", 0.4022, 0, 0.0058], ["S", "4i", 0.0057, 0, 0.3186], ["S", "4i", 0.0621, 0, 0.9013], ["S", "4i", 0.1144, 0, 0.6816], ["S", "4i", 0.1251, 0, 0.1028], ["S", "4i", 0.1931, 0, 0.3483], ["S", "4i", 0.2217, 0, 0.7372], ["S", "4i", 0.2277, 0, 0.0902], ["S", "4i", 0.3185, 0, 0.459], ["S", "4i", 0.3376, 0, 0.1016], ["S", "4i", 0.397, 0, 0.6897], ["S", "4i", 0.4473, 0, 0.473], ["S", "4i", 0.4661, 0, 0.8947]], "relaxed_in": "r²SCAN", "starting_structure": "a calculated one from the Materials Project"}, "values": {"host_band_gap_eV": 2.09, "p_type_limit_above_valence_band_eV": 0.97, "n_type_limit_below_conduction_band_eV": 0.38, "growth_for_these_limits": "the best for each doping"}, "ground_state": {"method": "r²SCAN", "program": "our DFT code", "energy_above_hull_meV_per_atom": 10, "magnetic_order": "none"}, "notes_on_the_results": {"notes": ["The limits are from vacancies of Bi, In and S; interstitial Bi, In and S; the antisites S on Bi, S on In, Bi on In, In on S, Bi on S and In on Bi. Of the sites of Bi, In and S, only three each were calculated. Net charges are in brackets, with any spin. With its electrons paired, each is taken at its usual charges, or, if it has none, at growing charges of both signs, up to one that is too great for it, and beyond 4 only as far as its ions' full charges lead. Unpaired electrons are tried where one of those states has a level for them. A listed state needn't be the defect's stable one anywhere in the gap, and at a high charge may include carriers that the host traps beside it. The supercell has 120 atoms, and its images lie 11.7 Å apart. There, at one mean-value k-point, away from Γ, VASP relaxed 87 defect structures with PBEsol, and then, with r²SCAN, each defect's best at each charge that it held. A relaxation stops, often at its first step in the second functional, once it is predicted to gain under 4 meV more in the first or 8 meV in the second, and that gain is counted. One that runs out of steps may have up to 50 meV left. The size correction (after Kumagai and Oba) uses a static permittivity of 28 to 63 by axis.", "Aligned by the mean electrostatic potential, HSE06's valence-band top lies 0.33 eV below r²SCAN's, and its conduction-band bottom 0.12 eV above r²SCAN's, whose gap is 1.65 eV with the supercell's settings. These values leave out spin–orbit coupling, which narrows the ground state's gap by 0.12 eV. The chemical potentials are bounded by the crystal's competing phases, calculated in our DFT code with r²SCAN at 0 K. Any lower form of its own formula is ignored. These energies put the crystal 10 meV per atom above its competing phases of other formulas, which is within the functional's error, so it is taken as level with them, which narrows the chemical potentials' range or fixes them.", "p-type limit: 0.97 eV, counted from the valence-band top into the gap. With the Fermi level there, interstitial Bi (3+) costs nothing. This is with chemical potentials, counted from the elements at 0 K, of −1.10 eV for Bi, −1.92 eV for In and 0.00 eV for S, in equilibrium with elemental S, solid In₂S₃ from the Materials Project and solid BiInS₃ (structure by analogy). The limit depends on how stable solid BiInS₃ really is, for which only a predicted structure was used.", "In that growth, with the Fermi level at the valence-band top, the formation energies, in the order in which the donors would pin it, are −2.91 eV for interstitial Bi (3+), −1.57 eV for the S vacancy (2+), −2.19 eV for interstitial In (3+), −0.97 eV for interstitial In (2+, spin 1/2), −1.35 eV for In on S (3+), −2.18 eV for In on S (5+), −1.75 eV for In on S (4+, spin 1/2), −0.05 eV for S on Bi (+), 0.29 eV for In on S (2+, spin 1/2), 0.15 eV for interstitial In (+), 0.84 eV for S on In (+) and 1.82 eV for In on S (+). Interstitial Bi (3+) has 4 S at 2.66 to 2.89 Å.", "n-type limit: 0.38 eV, counted from the conduction-band bottom into the gap. With the Fermi level there, the In vacancy (3−) costs nothing. This is with chemical potentials, counted from the elements at 0 K, of 0.00 eV for Bi, −0.82 eV for In and −0.73 eV for S, in equilibrium with elemental Bi, solid In₂S₃ from the Materials Project and solid BiInS₃ (structure by analogy). The limit depends on how stable solid BiInS₃ really is, for which only a predicted structure was used.", "In that growth, with the Fermi level at the conduction-band bottom, the formation energies, in the order in which the acceptors would pin it, are −1.13 eV for the In vacancy (3−), −1.02 eV for the Bi vacancy (3−), −0.16 eV for In on Bi (2−), 0.50 eV for the Bi vacancy (2−, spin 1/2), 0.27 eV for In on Bi (−, spin 1/2), 0.33 eV for Bi on S (−), 1.62 eV for In on S (3−), 1.17 eV for the S vacancy (2−), 1.90 eV for interstitial S (2−), 2.14 eV for In on S (2−, spin 1/2), 1.48 eV for the S vacancy (−, spin 1/2) and 2.35 eV for In on S (−). Around the In vacancy (3−), its 6 nearest S (at first 2.65 Å away) move by up to 0.2 Å outwards and 0.1 Å inwards.", "Interstitial Bi (5+), interstitial Bi (4+), S on In (3+), S on In (2+), Bi on In (2+) and Bi on In (+) are left out, since each doesn't hold that charge here, and takes electrons from the valence band or from distant atoms. Interstitial S (−) is left out, since it doesn't hold that charge here, and gives electrons to the conduction band or to distant atoms. Whether a defect holds a charge was tested only in PBEsol or r²SCAN, so a state that is left out might be held with the Fermi level between r²SCAN's band edge and HSE06's.", "The remaining notes are on the crystal's structure and ground state.", "The crystal's relaxation began in space group P1 with 40 atoms in the primitive cell, and ended within 0.03 Å of the higher symmetry of space group C2/m.", "The ground state's band edges weren't searched for again with spin–orbit coupling, so its gap with that may be too wide.", "Spin–orbit coupling narrows the gap in r²SCAN little, if at all. In our tests on such compounds of Pb, Bi or Po, that gap was typically 20 to 30% narrower than HSE06's, which may itself be too wide."]}, "run_times": {"this_property": ["Our DFT code, r²SCAN single point, 2 runs (40 atoms): 12 s (10 k-points) and 76 s (48 k-points) on 16 vCPUs (Intel Xeon).", "Our DFT code, HSE06 single point with band energies (40 atoms, 6 k-points, bands at 4 k-points): 5.5 min on 32 vCPUs (Intel Xeon).", "Our DFT code, r²SCAN single point with band energies (40 atoms, 20 k-points, bands at 4 k-points): 17 s on 16 vCPUs (AMD EPYC).", "Our DFT code, r²SCAN DFPT Γ-point phonons, permittivity and Born charges with their ground state (40 atoms, 20 k-points, further k-points of its own for the field's response): 21 min on 16 vCPUs (Intel Xeon).", "Our DFT code, r²SCAN DFPT Γ-point phonons with their ground state (40 atoms, 64 k-points): 74 min on 16 vCPUs (Intel Xeon).", "pydefect, finite-size charge corrections, 111 runs: 2 to 6 s each on 4 vCPUs, summing to 6.2 min.", "Its runs, timed or not, include those on the perfect crystal, and any on an element, but not those behind its hull of competing phases."]}}